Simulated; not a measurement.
{"title": "Cl₂ breaking the Si–O back bond of (*O)₃SiF, on amorphous SiO₂ with 4.1 OH per nm², at site 1", "sort": "cleavage of a back bond", "process": "chemical etching, by neutral molecules or atoms in a vacuum, with no ions, light or solvent", "equation": "(*O)₃SiF + Cl₂(g) → (*O)₂SiClF + *OCl", "notation": "A star marks an atom that is bound to the rest of the solid, a dot a dangling bond, and (g) one molecule or atom in the gas.", "surface": "amorphous SiO₂ with 4.1 OH per nm². On the reacting Si atom, F took the place of OH. The values are those of this slab's site 1 alone, and a glass's other sites can differ widely, even with the same formula.", "molecules": ["Cl₂, chlorine"], "series": [{"series": "A molecule breaks one of a surface atom's bonds (the proton's relay: none; the surface: amorphous SiO₂ with 4.1 OH per nm²; the site: 1; the bond: to *O (a back bond); the atom's end groups: F; the atom's bonds to the solid: 3)", "what_changes": "the etchant", "here": "Cl₂"}, {"series": "A molecule breaks one of a surface atom's bonds (the etchant: Cl₂; the proton's relay: none; the surface: amorphous SiO₂ with 4.1 OH per nm²; the site: 1; the bond: to *O (a back bond); the atom's bonds to the solid: 3)", "what_changes": "the atom's end groups", "here": "F"}, {"series": "A molecule breaks one of a surface atom's bonds (the etchant: Cl₂; the proton's relay: none; the atom's end groups: F; the atom's bonds to the solid: 3; the kind of bond: one to the solid)", "what_changes": "the surface and its site", "here": "amorphous SiO₂ with 4.1 OH per nm²; site 1; (*O)₃SiF; bond to *O (a back bond)"}, {"series": "A molecule breaks one of a surface atom's bonds (the etchant: Cl₂; the proton's relay: none; the surface: amorphous SiO₂ with 4.1 OH per nm²; the site: 1; the atom's end groups at first: F; the kind of bond: one to the solid; the earlier steps' gas: HF)", "what_changes": "the number of earlier steps on that atom", "here": "0, (*O)₃SiF, bond to *O (a back bond)"}], "method": {"slab": "The slab was cut from a glass that the learned potential PET-MAD-S 1.6 quenched from the melt, and that r²SCAN+rVV10 relaxed to zero stress. Its lower part is held, and the cut bonds there are capped with H or OH. That potential chose which silanols to condense, and annealed the top, and r²SCAN+rVV10 then chose among several forms. For this record DFT relaxed all but the 34 held atoms of the slab's 100 (Si₂₉H₁₁O₅₉F), in a periodic cell of 12.05 by 12.04 Å at 91° (1.45 nm²) that is 27.5 Å high. The cell's sides and the held atoms' places were set beforehand, with our DFT code, another plane-wave PAW code.", "dft": "Plane-wave PAW DFT in VASP 6.6.1, with a cutoff of 500 eV, the Γ point alone, Gaussian smearing of 0.01 eV and a dipole correction. Each gas is one molecule in a box, at the same cutoff. The PAW datasets are VASP's Cl_h, F_GW_new, H_GW, O_GW_new and Si, whose projectors are applied in real space on slabs. Structures were converged on r²SCAN+rVV10's own forces, to 0.03 eV/Å unless a doubt says otherwise, by our optimiser, in which a learned potential only chooses the next point. Each energy is then a single point from a fresh start, with its total moment held at a whole number. Where a closed shell on a slab had orbitals that polarise easily, or a narrow gap, a start with opposed moments was tried too, and a triplet if that won, if the gap was narrow or, in r²SCAN+rVV10, if one atom had filled and empty levels close together. A molecule with a small gap was tried at other total moments. Other methods began from r²SCAN+rVV10's moments, and on a slab kept an open shell's total. The lowest state is given, and that search can miss a lower one. The values in HSE06-D3(BJ), rev-vdW-DF2 and RPBE are such single points on r²SCAN+rVV10's structures, and not those methods' own minima or saddles. RPBE has no dispersion term, so can put a state that dispersion binds, as it does a large adsorbed molecule, far too high. Short launches in RPBE start each run, seed its spins, and print the charges of r²SCAN+rVV10's orbitals, which they then hold still. Their energies and forces, of which VASP can warn, aren't used. HSE06's exact exchange is on VASP's coarser grid (PRECFOCK = Fast), which by an estimate puts about 1% of such cases off by 0.02 to 0.05 eV, or over 10% of a small value.", "search": "Paths were searched with the potential PET-MAD (PET-MAD-S 1.6, learned from r²SCAN without spin), with D3(BJ) added. From 3 choices of reacting atoms it relaxed 209 poses with the bonds half made, tried to climb from 27 of them to saddles, and drove the bonds from 16 other starts, and found 28 paths, repeats included. 6 of the lowest paths were then tried in DFT. The record gives one that runs downhill from the gas if there is one, and otherwise the lowest, preferring those without side reactions. Each saddle has a negative curvature in DFT, and was followed down on both sides. A lower path, or another reaction altogether, may exist. Any barrier between the gas and the path's start wasn't searched for in DFT. Beside those counts, a second search from 40 new starts, with another learned potential, offered DFT no further path. Paths that begin after some other reaction were refused. The lowest product was also sought by a second search, from new starts.", "clusters": "A value “on a cluster” is the slab's in HSE06-D3(BJ), plus the named method's less HSE06-D3(BJ)'s on H5Cl2FO3Si2, which is cut from each structure around the reacting atoms, with H on its 5 cut bonds. A gas is its own cluster. Those runs are PySCF's, all-electron and scalar-relativistic (X2C), with density fitting and no counterpoise correction. The functionals are in x2c-TZVPPall with added diffuse functions, and the VV10 and rVV10 terms are evaluated on densities that were converged without them. CCSD(T) is on restricted Hartree–Fock orbitals in x2c-TZVPPall, with a frozen core, and without the empty natural orbitals that MP2 and HSE06 hardly fill. MP2 adds those orbitals and the step to x2c-QZVPPall with diffuse functions, without extrapolating. Whatever the cluster leaves out, such as most of a molecule's binding by dispersion, stays the hybrid's. As a test of the cut, the change from r²SCAN+rVV10 to HSE06-D3(BJ) in the barrier differs by 0.02 eV between cluster and slab, or 1% of that value. In six steps of deposition, ωB97M-V's values on a cluster lay a mean 0.07 eV (6%) from its values on the whole slab in our DFT code, mostly binding more, and 0.19 eV (25%) for one adsorption.", "zero_point_terms": "They are harmonic, from the vibrations of 8 atoms at and around the reacting bonds, with all the others held. DFT's are from central differences of 0.03 Å, which soften the turning of an X–H, so that a free H₂'s or HF's reads up to about 200i cm⁻¹. "}, "known_errors": ["Where 17 saddles from the same search were set against experiments, mostly for small molecules on silicon and metals, r²SCAN+rVV10's energy from the gas was off by 0.38 eV on average (70% of their mean size), and too low in 16. Against seven measured activation energies of eliminations from silanes, halodisilanes and germanes in the gas, r²SCAN+rVV10 with zero-point terms was off by 0.18 eV on average (8%), and missed our mark on the changes between like reactions (0.28 eV off, or about 100% of their mean size). On those molecules ωB97M-V (7%) and CCSD(T) (5%) met our marks. The highest step of one atom's removal didn't predict the measured activation energies of eight whole etches of Si and SiO₂, and missed our mark. Three of those, all by halogens or their atoms, had a stage for which no path to a stable product was found, and the other five were off by 0.8 eV on average (about 80%). These checks, and any counts of repeated searches, are from calculations in our DFT code, another code. The quickest 26 of 28 steps that were searched afresh in both codes had the same sort of outcome, though in one a search found only a part of the path. Their r²SCAN+rVV10 barriers and other energies differed by a mean 0.018 eV (under 2%), and by at most 0.05 eV but for two reaction energies (0.13 and 0.28 eV), whose searches probably found different products. The other 2 weren't compared.", "In a random 44 steps with a whole barrier, a harder search from another seed moved that by a mean 0.04 eV (3%), and lowered no highest saddle by over 0.05 eV, but in two it found only a barrier 0.3 or 0.5 eV (5 or 48%) higher. Of eight with a partial or stray path, it lowered one by 1.05 eV (75% of those barriers' mean). Of 11 with no barrier, it gave a saddle in one. ", "Energies are electronic ones, extrapolated to no smearing, with no zero-point, thermal or entropy terms and no spin–orbit coupling. They hold for this slab and coverage, and the slab's size wasn't varied for this case."], "doubts": ["In this step both of the molecule's halves form new bonds. A step in which one atom is taken and the rest escapes as a radical wasn't searched, and may be easier.", "This is one patch of 1.5 nm² of one glass, whose sites differ from each other and from other patches'. It has strained small rings, and hollows about 5 Å deep.", "Some of these results are doubtful; see the notes after them."], "reacting_bonds": {"mechanism_searched": "The reacting Si atom gains Cl, and the O atom from which it parts gains Cl.", "site_and_mechanism": "directly", "bonds_to_form": ["Si74–Cl101", "O63–Cl102"], "bonds_to_break": ["Cl101–Cl102", "Si74–O63"]}, "outcome": "Two saddles were found on the path.", "values": [{"quantity": "barrier", "definition": "The energy of saddle 1 less that of the adsorbed complex. It's the path's largest rise from a minimum to a later saddle. The path itself starts 0.17 eV above the latter, and no barrier between those two was calculated.", "eV": {"r²SCAN+rVV10": 3.23, "CCSD(T) on a cluster": 3.85, "HSE06-D3(BJ)": 3.49, "rev-vdW-DF2": 2.99, "RPBE": 2.96, "ωB97M-V on a cluster": 3.83}, "agreement": "The slab's 3 methods with dispersion span 0.50 eV, or 15% of r²SCAN+rVV10's value.", "zero_point_term_to_add_eV": {"r²SCAN+rVV10": -0.03}}, {"quantity": "saddle's energy from the gas", "definition": "The energy of saddle 1 less that of the reactants apart. It's negative where the saddle lies below the gas's level.", "eV": {"r²SCAN+rVV10": 2.79, "CCSD(T) on a cluster": 3.41, "HSE06-D3(BJ)": 3.04, "rev-vdW-DF2": 2.58, "RPBE": 3.13, "ωB97M-V on a cluster": 3.38}, "agreement": "The slab's 3 methods with dispersion agree on the sign, and span 0.46 eV, or 16% of r²SCAN+rVV10's value. RPBE, without dispersion, has the same sign as r²SCAN+rVV10.", "zero_point_term_to_add_eV": {"r²SCAN+rVV10": -0.01}}, {"quantity": "reverse barrier", "definition": "The energy of saddle 1 less that of the path's end. It's the largest such rise on the way back from the path's end.", "eV": {"r²SCAN+rVV10": 2.17, "CCSD(T) on a cluster": 2.69, "HSE06-D3(BJ)": 2.41, "rev-vdW-DF2": 2.0, "RPBE": 2.29, "ωB97M-V on a cluster": 2.72}, "agreement": "The slab's 3 methods with dispersion span 0.41 eV, or 19% of r²SCAN+rVV10's value.", "zero_point_term_to_add_eV": {"r²SCAN+rVV10": -0.01}}, {"quantity": "largest rise", "definition": "Each method's own largest rise from one state to a later one, between the reactants and the products, among the states that it calculated. In r²SCAN+rVV10 it's from the adsorbed complex to saddle 1.", "eV": {"r²SCAN+rVV10": 3.23, "CCSD(T) on a cluster": 3.85, "HSE06-D3(BJ)": 3.49, "rev-vdW-DF2": 2.99, "RPBE": 3.13, "ωB97M-V on a cluster": 3.83}, "agreement": "The slab's 3 methods with dispersion span 0.50 eV, or 15% of r²SCAN+rVV10's value.", "zero_point_term_to_add_eV": {"r²SCAN+rVV10": -0.03}}, {"quantity": "adsorption energy", "definition": "The energy of the adsorbed complex less that of the reactants apart. It's negative where the gas binds, before it reacts. Only places near the reacting sites were searched.", "eV": {"r²SCAN+rVV10": -0.44, "CCSD(T) on a cluster": -0.44, "HSE06-D3(BJ)": -0.45, "rev-vdW-DF2": -0.41, "RPBE": 0.17, "ωB97M-V on a cluster": -0.44}, "agreement": "The slab's 3 methods with dispersion agree on the sign, and span 0.04 eV, or 9% of r²SCAN+rVV10's value. RPBE, without dispersion, has the opposite sign to r²SCAN+rVV10.", "zero_point_term_to_add_eV": {"r²SCAN+rVV10": 0.02}}, {"quantity": "reaction energy", "definition": "The energy of the path's end less that of the reactants apart. It's negative where the step releases energy. The product is the minimum in which this path ends, and may not be the lowest.", "eV": {"r²SCAN+rVV10": 0.62, "CCSD(T) on a cluster": 0.72, "HSE06-D3(BJ)": 0.63, "rev-vdW-DF2": 0.58, "RPBE": 0.84, "ωB97M-V on a cluster": 0.66}, "agreement": "The slab's 3 methods with dispersion agree on the sign, and span 0.05 eV, or 8% of r²SCAN+rVV10's value. RPBE, without dispersion, has the same sign as r²SCAN+rVV10.", "zero_point_term_to_add_eV": {"r²SCAN+rVV10": 0.0}}, {"quantity": "reaction energy to the lowest product found", "definition": "The same equation's energy, to the lowest product found, which was built from another form of it by exchanging two groups on the reacting atom, and relaxed by DFT. No path to that product was calculated. This case's series take this value. Its route or site: directly. In it Si74 is bonded to F100, O77, O63 and Cl101; O78 is bonded to Si71 and Cl102; Cl101 is bonded to Si74; Cl102 is bonded to O78.", "eV": {"r²SCAN+rVV10": 0.02, "HSE06-D3(BJ)": -0.03, "rev-vdW-DF2": 0.01, "RPBE": 0.39}, "agreement": "The slab's 3 methods with dispersion lie on both sides of zero, and span 0.05 eV."}], "rate_constants": {"about": "log₁₀ of rates in s⁻¹ over one saddle at one site, by harmonic transition-state theory. Each takes its method's energies, and r²SCAN+rVV10's quantum vibrations of the atoms that the zero-point terms cover, with those under 50 cm⁻¹ raised to that. The spread is that of the methods with dispersion. It isn't the whole error, since tunnelling, other paths, anharmonic motion and the other atoms' entropy are left out. None is given where a barrier is too low for the theory, or from a molecule that the method binds by under 3kT. They haven't been checked against measurements, and aren't rates of growth or etching.", "tables": [{"of": "From the gas over saddle 1. It's for a free site and an ideal gas at 1 Torr, and holds while adsorbed molecules mostly desorb again. None is given where they would mostly fill the site.", "rates": [{"celsius": 25, "log10_per_second": {"r²SCAN+rVV10": -45.3, "CCSD(T) on a cluster": -55.8, "HSE06-D3(BJ)": -49.6, "rev-vdW-DF2": -41.8, "RPBE": -51.1, "ωB97M-V on a cluster": -55.3}, "spread_in_decades": 14.0}, {"celsius": 250, "log10_per_second": {"r²SCAN+rVV10": -24.8, "CCSD(T) on a cluster": -30.7, "HSE06-D3(BJ)": -27.2, "rev-vdW-DF2": -22.7, "RPBE": -28.0, "ωB97M-V on a cluster": -30.5}, "spread_in_decades": 8.0}, {"celsius": 600, "log10_per_second": {"r²SCAN+rVV10": -13.7, "CCSD(T) on a cluster": -17.3, "HSE06-D3(BJ)": -15.1, "rev-vdW-DF2": -12.5, "RPBE": -15.7, "ωB97M-V on a cluster": -17.1}, "spread_in_decades": 4.8}]}, {"of": "From the adsorbed complex over saddle 1. The molecule can desorb instead, so this doesn't rank gases by how readily they react.", "rates": [{"celsius": 25, "log10_per_second": {"r²SCAN+rVV10": -42.3, "CCSD(T) on a cluster": -52.7, "HSE06-D3(BJ)": -46.6, "rev-vdW-DF2": -38.2, "RPBE": null, "ωB97M-V on a cluster": -52.4}, "spread_in_decades": 14.5}, {"celsius": 250, "log10_per_second": {"r²SCAN+rVV10": -18.9, "CCSD(T) on a cluster": -24.8, "HSE06-D3(BJ)": -21.4, "rev-vdW-DF2": -16.6, "RPBE": null, "ωB97M-V on a cluster": -24.7}, "spread_in_decades": 8.2}, {"celsius": 600, "log10_per_second": {"r²SCAN+rVV10": -6.5, "CCSD(T) on a cluster": -10.0, "HSE06-D3(BJ)": -8.0, "rev-vdW-DF2": -5.1, "RPBE": null, "ωB97M-V on a cluster": -9.9}, "spread_in_decades": 4.9}]}, {"of": "Backwards from the path's end over saddle 1.", "rates": [{"celsius": 25, "log10_per_second": {"r²SCAN+rVV10": -24.5, "CCSD(T) on a cluster": -33.3, "HSE06-D3(BJ)": -28.6, "rev-vdW-DF2": -21.6, "RPBE": -26.6, "ωB97M-V on a cluster": -33.8}, "spread_in_decades": 12.2}, {"celsius": 250, "log10_per_second": {"r²SCAN+rVV10": -8.7, "CCSD(T) on a cluster": -13.7, "HSE06-D3(BJ)": -11.1, "rev-vdW-DF2": -7.1, "RPBE": -9.9, "ωB97M-V on a cluster": -14.0}, "spread_in_decades": 6.9}, {"celsius": 600, "log10_per_second": {"r²SCAN+rVV10": -0.4, "CCSD(T) on a cluster": -3.4, "HSE06-D3(BJ)": -1.7, "rev-vdW-DF2": 0.6, "RPBE": -1.1, "ωB97M-V on a cluster": -3.5}, "spread_in_decades": 4.1}]}]}, "states": {"about": "All of these are r²SCAN+rVV10's, unless a key names another method. An atom's number is its place in the cell, and a bonded neighbour is any atom within about 1.3 times the sum of the covalent radii, which at a saddle can be a mere contact. Energies count from the surface before the step, with any arriving gas far away. An imaginary wavenumber is from DFT's curvature along a direction that the optimiser's model gave, so its size is roughly a lower limit. A slab's gap and edges are those of the whole thin slab at its k-points, surface states and underside included, so they aren't the material's own. Where a molecule has no bound empty level, its LUMO is a state of its box. The dipole is the whole cell's, and is positive where its positive end is on top. Bader's charges are from VASP's smooth valence density, in basins that critic2 found, and in tests lay up to 0.23 e from those of our DFT code (about 6% of Si's, and 10% of H's). ", "in_order": [{"state": "the surface before the step", "is": "a minimum", "lengths_Å": {"Si74–O63": 1.63}, "bonded_neighbours_Å": {"O63": "Si74 1.63, Si48 1.63", "Si74": "F100 1.58, O77 1.60, O78 1.61, O63 1.63"}, "bader_charges_e": {"O63": -1.61, "Si74": 3.25}, "gap_eV": {"r²SCAN+rVV10": 6.22, "HSE06-D3(BJ)": 7.35}, "band_edges_from_the_vacuum_eV": {"r²SCAN+rVV10": {"highest_filled": -8.31, "lowest_empty": -2.09}, "HSE06-D3(BJ)": {"highest_filled": -9.27, "lowest_empty": -1.92}}, "dipole_e_Å": -0.65, "angles_deg": {"Si74–O63–Si48": 125}}, {"state": "the arriving gas", "is": "a molecule of Cl₂", "lengths_Å": {"Cl101–Cl102": 1.99}, "bonded_neighbours_Å": {"Cl101": "Cl102 1.99", "Cl102": "Cl101 1.99"}, "bader_charges_e": {"Cl101": 0.0, "Cl102": 0.0}, "homo_lumo_gap_eV": {"r²SCAN+rVV10": 3.5, "HSE06-D3(BJ)": 4.8}}, {"state": "the adsorbed complex", "is": "a minimum off the path, the lowest that was found with the gas whole, which may lie at another site", "energy_eV": -0.44, "lengths_Å": {"Cl101–Cl102": 2.0, "Cl102–Si72": 3.34, "Cl102–O94": 2.82}, "bonded_neighbours_Å": {"Si72": "O94 1.62, O96 1.62, O70 1.62, O60 1.64", "O94": "H95 0.97, Si72 1.62", "Cl101": "Cl102 2.00", "Cl102": "Cl101 2.00"}, "bader_charges_e": {"Si72": 3.23, "O94": -1.5, "Cl101": -0.02, "Cl102": 0.01, "sum over the atoms from the gas": -0.01}, "gap_eV": {"r²SCAN+rVV10": 3.55, "HSE06-D3(BJ)": 4.88}, "dipole_e_Å": -0.66}, {"state": "the path's start", "is": "a minimum", "energy_eV": -0.27, "lengths_Å": {"Si74–Cl101": 5.85, "O63–Cl102": 4.16, "Cl101–Cl102": 2.0, "Si74–O63": 1.64}}, {"state": "saddle 1", "is": "a saddle", "energy_eV": 2.79, "lengths_Å": {"Si74–Cl101": 3.3, "O63–Cl102": 1.94, "Cl101–Cl102": 2.21, "Si74–O63": 2.62}, "angles_deg": {"Cl102–Cl101–Si74": 42, "O63–Si74–Cl101": 88, "Cl101–Cl102–O63": 174, "Si74–O63–Cl102": 55}, "bonded_neighbours_Å": {"O63": "Si48 1.60, Cl102 1.94", "Si74": "F100 1.56, O77 1.58, O78 1.59, Cl102 2.20", "Cl101": "Cl102 2.21", "Cl102": "O63 1.94, Si74 2.20, Cl101 2.21"}, "bader_charges_e": {"O63": -1.25, "Si74": 3.19, "Cl101": -0.28, "Cl102": -0.04, "sum over the atoms from the gas": -0.33}, "gap_eV": {"r²SCAN+rVV10": 3.62, "HSE06-D3(BJ)": 4.74}, "dipole_e_Å": -0.64}, {"state": "intermediate 1", "is": "a minimum", "energy_eV": 2.71, "lengths_Å": {"Si74–Cl101": 2.94, "O63–Cl102": 1.87, "Cl101–Cl102": 2.28, "Si74–O63": 3.18}, "other_bonds_since_the_reactants": "Si74–Cl102 formed"}, {"state": "saddle 2", "is": "a saddle", "energy_eV": 2.72, "lengths_Å": {"Si74–Cl101": 2.67, "O63–Cl102": 1.82, "Cl101–Cl102": 2.33, "Si74–O63": 3.32}, "angles_deg": {"Cl102–Cl101–Si74": 51, "O63–Si74–Cl101": 87, "Cl101–Cl102–O63": 175, "Si74–O63–Cl102": 38}, "bonded_neighbours_Å": {"O63": "Si48 1.62, Cl102 1.82", "Si74": "F100 1.56, O77 1.59, O78 1.60, Cl102 2.18, Cl101 2.67", "Cl101": "Cl102 2.33, Si74 2.67", "Cl102": "O63 1.82, Si74 2.18, Cl101 2.33"}, "bader_charges_e": {"O63": -1.16, "Si74": 3.18, "Cl101": -0.39, "Cl102": 0.0, "sum over the atoms from the gas": -0.4}, "gap_eV": {"r²SCAN+rVV10": 3.58, "HSE06-D3(BJ)": 4.7}, "dipole_e_Å": -0.6}, {"state": "the path's end", "is": "a minimum", "energy_eV": 0.62, "lengths_Å": {"Si74–Cl101": 2.02, "O63–Cl102": 1.69, "Cl101–Cl102": 3.22, "Si74–O63": 4.99}, "bonded_neighbours_Å": {"O63": "Si48 1.65, Cl102 1.69", "Si74": "F100 1.58, O78 1.60, O77 1.61, Cl101 2.02", "Cl101": "Si74 2.02", "Cl102": "O63 1.69"}, "bader_charges_e": {"O63": -1.06, "Si74": 3.19, "Cl101": -0.74, "Cl102": 0.23, "sum over the atoms from the gas": -0.5}, "gap_eV": {"r²SCAN+rVV10": 3.98, "HSE06-D3(BJ)": 5.46}, "dipole_e_Å": -0.36}]}, "structures": {"about": "Positions in Å of the reacting groups and the atoms that hold them, with the vacuum along +z. The minima and saddles are r²SCAN+rVV10's. The slab is periodic in its plane, so two bonded atoms may be printed a cell apart.", "the path's start": "Si48 7.60 2.44 11.99; O63 7.05 2.79 13.48; Si74 7.35 1.92 14.82; O77 6.21 0.78 14.92; O78 8.75 1.09 14.86; F100 7.18 2.81 16.10; Cl101 1.58 2.45 15.53; Cl102 3.36 3.33 15.34", "saddle 1": "Si48 7.61 2.52 11.96; O63 7.15 3.17 13.35; Si74 7.38 1.53 15.38; O77 6.69 0.11 15.37; O78 8.86 1.29 14.84; F100 7.43 2.21 16.78; Cl101 4.17 1.99 15.98; Cl102 5.68 2.63 14.50", "saddle 2": "Si48 7.55 2.53 11.96; O63 6.84 3.32 13.18; Si74 7.57 1.21 15.64; O77 7.02 -0.26 15.40; O78 8.94 1.23 14.80; F100 7.95 1.65 17.09; Cl101 5.12 1.69 16.59; Cl102 6.15 2.55 14.68", "the path's end": "Si48 7.45 2.56 11.94; O63 6.38 3.35 12.91; Si74 8.28 0.22 16.29; O77 7.26 -0.05 15.08; O78 9.79 0.25 15.77; F100 8.17 -0.96 17.34; Cl101 7.80 1.92 17.26; Cl102 6.40 2.98 14.56"}, "notes_on_the_results": {"doubts": ["The search met a form of the surface 0.25 eV below the one that it began from, and energies count from the lower. A state that doesn't share that form may be too high by about as much.", "Another proposed path, which might be lower, came to nothing in DFT. A self-consistent calculation didn't converge."]}, "run_times": ["search for the lowest product with the learned potential PET-MAD and D3(BJ), 2 runs (102 atoms): 481 to 965 s each on 16 vCPUs (AMD EPYC, Intel Xeon).", "search for the step's paths with the learned potential PET-MAD and D3(BJ) (102 atoms): 4,472 s on 16 vCPUs (AMD EPYC).", "starts for a second search with the learned potential PET-MAD and D3(BJ) (102 atoms): 580 s on 8 vCPUs (AMD EPYC).", "searches for saddles and their ends with a learned potential, and not DFT (102 atoms): 184 s on one shared H100.", "first guesses at the step's saddles with the learned potential PET-MAD and D3(BJ) (102 atoms): 458 s on 16 vCPUs (AMD EPYC).", "relaxations with a learned potential, and not DFT (102 atoms): 54 s on one shared H100.", "checks of the proposed structures with the learned potential PET-MAD and D3(BJ) (102 atoms): 30 s on 8 vCPUs (AMD EPYC).", "single points of a molecule or a capped cluster in HSE06-D3(BJ), ωB97M-V, r²SCAN+rVV10, in a triple-zeta basis, in PySCF, 6 runs (2 to 13 atoms): 11 to 100 s each on 8 vCPUs (AMD EPYC, Intel Xeon).", "CCSD(T) of a molecule or a capped cluster in a triple-zeta basis, with MP2 in a quadruple-zeta one, in PySCF, 2 runs (2 to 11 atoms): 8 to 106 s each on 8 vCPUs (AMD EPYC, Intel Xeon).", "CCSD(T) of a molecule or a capped cluster in a triple-zeta basis, with MP2 in a quadruple-zeta one, in PySCF, 4 runs (13 atoms): 382 to 413 s each on 16 vCPUs (AMD EPYC)."]}